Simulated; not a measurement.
{"formula": "RbScGa2Cl6", "space_group": "R3", "property": "electric field gradients and quadrupole couplings", "method": {"name": "r²SCAN+rVV10", "program": "dft", "known_error": "In our tests on 74 crystals, 83 quadrupole couplings of various elements lay typically 10% from the measured ones, and within 25% four times in five, though small ones can be far off."}, "notes": ["The gradients are for atoms at rest. Vzz is the tensor's principal value of largest size. A coupling is the size of eQVzz/h, for the isotope's tabulated quadrupole moment Q (Stone, IAEA, INDC(NDS)-0833, 2021). A site's number counts its element's sites in the structure's order.", "The remaining notes are on the crystal's structure and ground state.", "The gap of a halide in r²SCAN+rVV10 is typically 25 to 35% too narrow, by our tests."], "values": {"sites": {"Rb": {"Vzz_1e21_V_per_m2": 3.0, "asymmetry": 0.0, "isotope": "87Rb", "quadrupole_coupling_size_MHz": 9.67, "highest_NQR_line_MHz": 4.84}, "Sc": {"Vzz_1e21_V_per_m2": -0.127, "asymmetry": 0.0, "isotope": "45Sc", "quadrupole_coupling_size_MHz": 0.675, "highest_NQR_line_MHz": 0.145}, "Ga1": {"Vzz_1e21_V_per_m2": -0.96, "asymmetry": 0.0, "isotope": "69Ga", "quadrupole_coupling_size_MHz": 3.96, "highest_NQR_line_MHz": 1.98}, "Ga2": {"Vzz_1e21_V_per_m2": 1.24, "asymmetry": 0.0, "isotope": "69Ga", "quadrupole_coupling_size_MHz": 5.14, "highest_NQR_line_MHz": 2.57}, "Cl1": {"Vzz_1e21_V_per_m2": 4.59, "asymmetry": 0.54, "Vzz_axis": "towards a neighbouring Sc", "isotope": "35Cl", "quadrupole_coupling_size_MHz": 9.07, "highest_NQR_line_MHz": 4.75}, "Cl2": {"Vzz_1e21_V_per_m2": -4.47, "asymmetry": 0.55, "Vzz_axis": "at 87° to its shortest bond (to Sc)", "isotope": "35Cl", "quadrupole_coupling_size_MHz": 8.82, "highest_NQR_line_MHz": 4.63}}}, "structure": {"cell": {"a": 7.464, "c": 18.287}, "sites": [["Rb", "3a", 0, 0, 0], ["Sc", "3a", 0, 0, 0.4822], ["Ga", "3a", 0, 0, 0.2774], ["Ga", "3a", 0, 0, 0.7913], ["Cl", "9b", 0.0304, 0.2928, 0.5541], ["Cl", "9b", 0.0286, 0.7528, 0.3937]], "relaxed_in": "r²SCAN+rVV10", "starting_structure": "a calculated one from the Alexandria database"}, "ground_state": {"method": "r²SCAN+rVV10", "program": "dft", "energy_above_hull_meV_per_atom": 143, "magnetic_order": "none"}, "notes_on_the_results": {"notes": ["By Löwdin's projections, Cl1's p orbital along the axis of Vzz holds 1.78 electrons, and the two across it 1.86 each on average; Cl2's p orbital along the axis of Vzz holds 1.90 electrons, and the two across it 1.80 each on average. These counts move charge from anions to cations, so they compare only between sites with like neighbours, and to about 0.03 electron. In our tests an imbalance of under 0.2 electron followed the gradient poorly."]}, "run_times": {"this_property": ["r²SCAN+rVV10 single point with electric field gradients (10 atoms, 5×5×5 k-mesh): 12 s on 4 vCPUs (AMD EPYC).", "r²SCAN+rVV10 single point (10 atoms, 5×5×5 k-mesh): 16 s on 4 vCPUs (AMD EPYC).", "Together these used 1.9 vCPU-minutes."]}}